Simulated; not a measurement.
{"formula": "Cd3SiO5", "space_group": "P4/nmm", "property": "surface energy and band edges", "of": {"face": "(1 0 0)", "termination": "half a plane of Cd, with O at 0.41 Å beneath it as cut"}, "method": {"name": "r²SCAN on a slab, with HSE06 for the band edges that are marked so", "program": "dft", "known_error": "In our tests on ten faces, ionisation energies were on average 0.4 eV off in HSE06 and 0.8 in r²SCAN, and up to 1.1 and 1.7 too low (MgO), and seven faces' affinities 0.3 and 0.4 eV off on average, and up to 0.9 and 1.2; the surface energy is untested."}, "notes": ["The cut leaves half of one plane on each side, and a face that ends in a whole plane can have very different values.", "The cut breaks 23.5 Cd–O (2.27 to 2.47 Å) bonds per nm², for the two new faces together.", "The slab is bare and stoichiometric. A learned potential (PET-OMat) chose its cut and starting positions, from which r²SCAN relaxed it, with its middle held. A reconstruction may have been missed.", "The remaining notes are on the crystal's structure and ground state.", "The gap of an oxide of Zn, Cd, In or tetravalent Sn in r²SCAN is often half the real one."], "structure": {"origin_choice": 2, "cell": {"a": 6.827, "c": 4.997}, "sites": [["Cd", "2c", 0.25, 0.25, 0.4647], ["Cd", "4d", 0, 0, 0], ["Si", "2b", 0.75, 0.25, 0.5], ["O", "2c", 0.25, 0.25, 0.8938], ["O", "8i", 0.25, 0.5607, 0.3008]], "relaxed_in": "r²SCAN", "starting_structure": "a calculated one from the Materials Project", "slab": {"atoms": 108, "thickness_A": 20.5, "surface_cell": {"a": 6.83, "b": 9.99, "gamma": 90.0}}}, "values": {"surface_energy_J_per_m2": 1.06, "ionisation_energy_eV": 5.91, "electron_affinity_eV": 4.35, "ionisation_energy_hse06_eV": 6.51, "electron_affinity_hse06_eV": 4.0, "gap_at_face_eV": 1.56, "tensile_surface_stress_averaged_over_directions_N_per_m": -0.1, "outer_atoms_move_out_from_slab_middle_A": {"Cd": -0.53}}, "ground_state": {"method": "r²SCAN", "program": "dft", "energy_above_hull_meV_per_atom": 1, "magnetic_order": "none"}, "run_times": {"this_property": ["The learned potential PET-OMat, first guess at the structure, which DFT may not use (18 atoms): 14 s on 4 vCPUs (Intel Xeon).", "The learned potential PET-OMat, screening and relaxations of candidate slabs, 3 runs (at most 128 atoms): from 3.1 min (1 face) to 11 min (12 faces) on 16 vCPUs (AMD EPYC), summing to 20 min.", "r²SCAN relaxation in a fixed cell, 3 runs (cell with vacuum): from 37 s (54 atoms, 9 k-points, 5 steps) to 3.0 min (54 atoms, 6 k-points, 6 steps) on 4 vCPUs (Intel Xeon), summing to 5.4 min.", "r²SCAN relaxation in a fixed cell, 3 runs (cell with vacuum): from 23 s (90 atoms, 9 k-points, 4 steps) to 1.7 min (108 atoms, 6 k-points, 7 steps) on 16 vCPUs, summing to 3.6 min.", "r²SCAN single point, 8 runs: from 10 s (18 atoms, 45 k-points) to 2.2 min (72 atoms, 9 k-points, cell with vacuum) on 4 vCPUs (Intel Xeon), summing to 5.4 min.", "r²SCAN single point, 4 runs (cell with vacuum): from 25 s (72 atoms, 4 k-points) to 40 s (108 atoms, 9 k-points) on 16 vCPUs, summing to 2.1 min.", "r²SCAN single point with band energies, 3 runs (9 k-points, cell with vacuum): from 57 s (90 atoms, bands at 10 k-points) to 2.5 min (90 atoms, bands at 16 k-points) on 16 vCPUs, summing to 4.5 min.", "r²SCAN single point with band energies, 2 runs (18 atoms, bands at 1 k-point): 15 s (45 k-points) and 18 s (54 k-points) on 4 vCPUs (Intel Xeon).", "HSE06 single point with band energies (18 atoms, 54 k-points, bands at 1 k-point): 29 s on 16 vCPUs (Intel Xeon).", "HSE06 single point, 3 runs (4 k-points, cell with vacuum): from 72 s (72 atoms) to 87 s (54 atoms) on 16 vCPUs, summing to 4.0 min.", "Together these used 9.9 vCPU-hours.", "These runs were for 3 cuts of its faces together."]}}